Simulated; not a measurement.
{"formula": "NiO", "space_group": "Fm-3m", "property": "the optical frequencies, with the atoms that move in each", "method": {"name": "lattice dynamics at Γ, starting from the crystal as relaxed in vdW-DF2", "program": "VASP 6.6.1", "run_in": "vdW-DF2", "as_run": ["VASP calculated the vibrations at Γ from displacements in vdW-DF2, for the relaxed crystal, in its magnetic order and averaged over that order's domains."], "in_general": "The harmonic frequencies at the zone centre of the primitive cell are calculated in the ground state's own method and magnetic order, for a metal or an insulator. They leave out the longitudinal shift, anharmonicity and the rest of the zone, so they can't show that a crystal is stable. Against 15 or more crystals' measurements, r²SCAN's and HSE06's highest frequency was typically 2 or 3% off, more if soft. Our DFT code gives the force constants, or VASP the forces on displaced atoms, from which our own scripts take them. The scripts impose the crystal's symmetry and the acoustic sum rule, and find the modes."}, "notes": ["VASP calculated the vibrations at Γ from displacements in vdW-DF2, for the relaxed crystal, in its magnetic order and averaged over that order's domains."], "values": {"lowest_optical_vibration_at_Γ_in_cm⁻¹": 305, "highest_vibration_at_Γ_without_the_longitudinal_shift_in_cm⁻¹": 305}, "structure": {"cell": {"a": 4.303}, "sites": [["Ni", "4a", 0, 0, 0], ["O", "4b", 0.5, 0.5, 0.5]], "relaxed_in": "vdW-DF2", "starting_structure": "a measured one from the Crystallography Open Database"}, "notes_on_the_results": {"notes": ["Optical vibrations at Γ in cm⁻¹: 305 (×3). Its kinetic energy is 79% O and 21% Ni. In a polar crystal these are the transverse frequencies.", "Each element's frequency in cm⁻¹, if one of its atoms moved in every primitive cell, all in step, with the other atoms held, as a root mean square over sites and directions: Ni 141 and O 270. That leaves out the forces between an atom and its own copies, the nearest 3.0 Å away, so an atom that moved alone could be far faster. The root mean square of all the frequencies at Γ, with the three acoustic ones as zero, is 215 cm⁻¹."]}, "run_times": {"this_calculation": ["VASP, vdW-DF2 forces in one displaced cell for Γ phonons, 2 runs (4 atoms, 500 k-points, spin-polarised): 1.9 to 2.0 min each on 16 vCPUs (AMD EPYC)."]}}